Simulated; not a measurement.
{"step": "AlH(Me-amd)* → AlH* + Me-amd*", "abbreviations": {"Me-amd": "N,N'-dimethylacetamidinate, C4H9N2"}, "face": "θ-CuAl₂(101)", "about": "Part of a network of reactions for the thermal atomic layer deposition of CuAl2 on itself. The slab was cut from the crystal at rev-vdW-DF2's lattice (a = 6.044, c = 4.870 Å), and is 6.3 Å thick, with its lowest 42% of atoms held and Al and Cu outermost. In rev-vdW-DF2 its surface energy is 20% above that of the lowest face that was tried, (001), at chemical potentials midway between those of the film's equilibria with its two neighbouring solids. In rev-vdW-DF2's tests of this slab with Cl, CO and an adatom, a finer k-mesh than the energies' moved an energy of adsorption by up to 0.03 eV (2.5%), a wider cell (where the site was the same) by 0.01 eV (1.1%), and more held layers by 0.11 eV (10.4%), where the percentages are of those energies' mean size. By rev-vdW-DF2's static energies this ending would take up more Al even at the film's Al-poor limit, so a lone fragment here binds to a face that would probably be partly covered. The film is taken to be this form of the crystal, though it may grow in another, or be amorphous.", "method": "Plane-wave PAW DFT in our DFT code. rev-vdW-DF2 made the structures and vibrations, from starts that learned potentials proposed, and r²SCAN+rVV10, optB88-vdW and RPBE are single points on those structures. optB88-vdW is close kin to rev-vdW-DF2, so their agreement shows little, and RPBE has no dispersion, so it binds large fragments too weakly. A star marks what is adsorbed. Each fragment is alone in its cell on a clean face, where a film that grows is crowded and rough. Energies are electronic, with no zero-point energy unless they say so. The slab is Al48Cu24, with its lowest 30 atoms held, in a cell of 1.41 nm² by 25 Å, with a dipole correction. Its k-mesh is 2×2 shifted for structures and 3×3 shifted for energies, which are extrapolated from a Gaussian smearing of 0.2 eV. Each energy had a search for lower electronic states. rev-vdW-DF2's also tested for a magnet, and the other methods have spin only where it found one. Wavenumbers are with the slab held still, so by the reduced mass the stretch of a bond to one of its atoms is too low, by up to about half where that atom is much the lighter. Reactants and products are each at their lowest found, and apart, from runs that aren't among those timed here. Atoms count as bonded within 1.22 times the sum of their covalent radii plus 0.1 Å, and hollows of different stacking aren't told apart.", "search": "The learned potential PET-MAD began 96 scans, and refined the lowest, which it also tried at 72 other places. Another learned potential climbed from 32 copies of the lowest tops. DFT tried 3 of the lowest paths, and a lower one may exist. Moves between sites and conformers are taken to be faster than the step. One calculator jumped between all these structures, which is the likely cause of any warning on its trajectory's energy. This is a second and harder search, whose top is given in place of the first one's.", "known_errors": ["Against 15 barriers of small molecules on Ru, Rh, Ir and NiAl, derived from measurements (three are those of functionals that match molecular beams, one of them RPBE), the mean absolute error was 0.41 eV (46% of the mean size) in rev-vdW-DF2, 0.50 (55%) in r²SCAN+rVV10, 0.35 (39%) in optB88-vdW and 0.16 (18%) in RPBE. On average rev-vdW-DF2 put the 7 from the gas 0.56 eV (77%) too low, the 5 splittings on the surface 0.29 eV (31%) too low and the 3 recombinations 0.28 eV (22%) too high. In rev-vdW-DF2, 29 differences between them of over 0.2 eV (0.87 on average) were 58% off, and 86% had the right sign. So rev-vdW-DF2 missed our pass mark (0.2 eV and 25%, with differences under 50% off and 85% right in sign). RPBE met it. Trends between faces are barely tested. No measured case had a halogen, a precursor or a large ligand, or was on Mo or a silicide.", "In all 26 whole reactions that were checked against tabulated enthalpies (of metal halides, carbonyls and RuO₄), all four methods put the way from the gaseous precursor to the film too far uphill, by a mean 1.6 to 1.9 eV a molecule (47% to 57% of the mean size). Their spread doesn't show this error, and how it's shared among the steps is unknown.", "A random 162 steps were searched again on PET-MAD alone, about three times as hard and from another seed. In rev-vdW-DF2 its top was over 0.1 eV lower (about 14% of a typical barrier) in 24, and that much higher in 11. Only 10 of the lower ones were converged saddles that lead to the products, and those were at most 0.5 eV lower.", "As a test of the program alone, VASP made r²SCAN+rVV10 single points on the same structures for 1099 steps of smaller fragments without spin. Its barriers differed from our DFT code's by a mean 0.004 eV (0.6% of their mean size), and by at most 0.03."], "outcome": "The top is a saddle that was converged on DFT's forces, with a negative curvature along its mode. DFT relaxations from its two sides gave the structures before and after it. Those could stop at 0.05 eV/Å, so either may be a shelf and no true minimum.", "top_above_the_reactants_eV": {"rev-vdW-DF2": 0.42, "r²SCAN+rVV10": 0.53, "optB88-vdW": 0.51, "RPBE": 0.58, "range": "0.16 eV, 31% of their mean size (0.11 eV without RPBE)"}, "reaction_energy_eV": {"rev-vdW-DF2": 0.29, "r²SCAN+rVV10": 0.39, "optB88-vdW": 0.36, "RPBE": 0.18, "range": "0.21 eV, 69% of their mean size (0.10 eV without RPBE)", "signs": "agree"}, "rates": {"about": "By transition-state theory, at kT/h over the highest in free energy of the top and the two sides, with no tunnelling, diffusion or count of equivalent paths. Where two fragments meet, a constant is per site, and is to be multiplied by both coverages. The adsorbate's atoms vibrate harmonically on a rigid slab, with imaginary modes and those under 50 cm⁻¹ raised to that, which understates the entropy of what is loosely bound.", "°C": [200, 300, 400], "forward": {"rev-vdW-DF2_zero_point_change_to_the_top_eV": -0.01, "rev-vdW-DF2_prefactor_over_the_top_at_300_°C_per_s": "4.5e+11", "log10_rate_constant_per_s": {"rev-vdW-DF2": [7.3, 8.0, 8.6], "r²SCAN+rVV10": [6.2, 7.1, 7.8], "optB88-vdW": [6.4, 7.3, 8.0], "RPBE": [5.6, 6.6, 7.4], "range": [1.7, 1.4, 1.2], "range_without_RPBE": [1.1, 0.9, 0.8]}}, "backward": {"rev-vdW-DF2_zero_point_change_to_the_top_eV": -0.01, "rev-vdW-DF2_prefactor_over_the_top_at_300_°C_per_s": "1.5e+12", "log10_rate_constant_per_s": {"rev-vdW-DF2": [10.9, 11.1, 11.3], "r²SCAN+rVV10": [10.8, 11.0, 11.2], "optB88-vdW": [10.7, 10.9, 11.1], "RPBE": [8.0, 8.7, 9.2], "range": [2.9, 2.4, 2.1], "range_without_RPBE": [0.2, 0.2, 0.2]}}}, "in_rev-vdW-DF2": {"apart": {"AlH(Me-amd)*": "Al to 1 Al and 1 Cu; N to 1 Al", "AlH*": "Al to 5 Al and 1 Cu", "Me-amd*": "N to 1 Al (×2)"}, "along_the_path": {"before": {"eV_against_the_top_on_the_structures_mesh": -0.15, "parting_Al1–N12_Å": 1.95, "bonded": "Al to 4 Al and 1 Cu; N to 1 Al"}, "top": {"eV_against_the_top_on_the_structures_mesh": 0.0, "parting_Al1–N12_Å": 2.42, "bonded": "Al to 5 Al and 1 Cu; N to 1 Al (×2)"}, "after": {"eV_against_the_top_on_the_structures_mesh": -0.03, "parting_Al1–N12_Å": 2.94, "bonded": "Al to 5 Al and 1 Cu; N to 1 Al and 1 Cu; N to 1 Al"}}, "at_the_top": {"bonds_to_the_slab_Å": {"Al1–Cu(s)": [2.55], "Al1–Al(s)": [2.75, 2.78, 2.89, 2.94, 2.95], "N6–Al(s)": [2.02], "N12–Al(s)": [2.07]}, "own_bonds_Å": {"C2–N6": 1.47, "N6–C7": 1.35, "C7–C8": 1.5, "Al1–N12": 2.42, "C7–N12": 1.35, "N12–C13": 1.48, "Al1–H17": 1.61}, "bader_charge_e": -0.57, "bader_charges_e": {"Al1": 1.12, "C2": 0.3, "N6": -1.34, "C7": 0.95, "C8": 0.01, "N12": -1.4, "C13": 0.29}, "work_function_eV": {"clean": 4.6, "with_it": 3.76}, "d_band_centre_of_the_bonded_atoms_when_clean_eV": -3.3, "largest_move_of_a_slab_atom_Å": 0.44, "wavenumbers_cm-1": "49i 59 80 90 110 126 175 196 200 215 231 242 262 311 362 388 446 512 521 554 591 793 936 992 1017 1079 1089 1101 1118 1132 1337 1347 1360 1401 1405 1426 1435 1438 1446 1461 1463 1751 2918 2919 2939 2986 2987 2998 3006 3032 3071", "structure_Å": "Al1 0.00 0.00 1.09; C2 -2.81 -3.56 2.11; H3 -2.66 -4.64 2.24; H4 -3.67 -3.43 1.44; H5 -3.07 -3.10 3.08; N6 -1.64 -2.91 1.51; C7 -0.50 -2.89 2.23; C8 -0.45 -3.55 3.58; H9 -0.80 -2.85 4.36; H10 0.56 -3.88 3.83; H11 -1.11 -4.43 3.60; N12 0.60 -2.26 1.73; C13 1.73 -2.11 2.66; H14 2.30 -3.05 2.77; H15 2.41 -1.36 2.25; H16 1.40 -1.76 3.65; H17 -0.32 0.29 2.65; Al(s) 0.16 0.02 -1.85; Al(s) 1.09 -2.31 -0.27; Al(s) -1.81 1.53 -0.64; Cu(s) 2.16 0.04 -0.26; Al(s) -1.99 -1.60 0.01; Al(s) 1.00 2.26 -0.10"}}, "run_times": ["a search for a fragment's poses with the learned potential PET-MAD (89 atoms): 3,271 s on 16 vCPUs (AMD EPYC 9755).", "a search for a step's saddles with the learned potential PET-MAD (89 atoms): 3,487 s on 16 vCPUs (AMD EPYC 9755).", "rev-vdW-DF2 search for a saddle and its ends in our DFT code, with the learned potential PET-MAD choosing the steps (89 atoms): 947 s on 16 vCPUs (AMD EPYC 9755).", "rev-vdW-DF2 relaxation of a slab in our DFT code (72 atoms): 53 s on 16 vCPUs (Intel Xeon).", "rev-vdW-DF2 single point on a slab in our DFT code, with a search for lower electronic states, 3 runs (72 to 89 atoms): 18 to 648 s each on 16 vCPUs (AMD EPYC, AMD EPYC 9755, Intel Xeon).", "r²SCAN+rVV10 single point on a slab in our DFT code, with a search for lower electronic states, 2 runs (72 to 89 atoms): 134 to 322 s each on 16 vCPUs (AMD EPYC, Intel Xeon).", "optB88-vdW single point on a slab in our DFT code, with a search for lower electronic states, 2 runs (72 to 89 atoms): 32 to 46 s each on 16 vCPUs (AMD EPYC, Intel Xeon).", "RPBE single point on a slab in our DFT code, with a search for lower electronic states, 2 runs (72 to 89 atoms): 27 to 38 s each on 16 vCPUs (AMD EPYC).", "searches for saddles and their ends with a learned potential, and not DFT (89 atoms): 37 s on one shared H100.", "rev-vdW-DF2 force constants of an adsorbate by finite differences in our DFT code, 3 runs (89 atoms): 845 to 1,078 s each on 16 vCPUs (AMD EPYC 9755)."]}